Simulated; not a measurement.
{"formula": "Ca2Pd4Ga5", "space_group": "Fmmm", "property": "relaxed structure and formation energy", "method": {"name": "r²SCAN", "program": "dft", "known_error": "On alloys and other crystals with few anions or none in our tests, it missed measured formation enthalpies by 0.05 eV per atom and volumes by 1.5% on average. Its competing phases and elements may have used any of our builds. Put on one zero, their energies agreed within 0.13 meV per atom in nine of ten, but about one magnetic run in fifty ended in another state."}, "notes": ["A learned potential took the relaxation's first steps, and DFT finished it. No distortion of lower symmetry was looked for, except any that an order of spins or orbitals brings, so the crystal may be unstable against one.", "The hull is built from a list of measured and predicted phases of these elements, in the same method. Most of those were relaxed by a learned potential and then loosely by DFT, which in a few left the potential's cell as it was.", "In our tests the cohesive energies of 22 transition metals missed by 0.4 eV per atom on average, and a compound carries its elements' errors in proportion.", "The states at the Fermi level are averaged over about 0.1 eV.", "A label such as Ga1 counts that element's sites, in the structure's order.", "The formation energy is relative to fcc Ca, fcc Pd (ferromagnetic in r²SCAN, unlike the real metal; the moments lower that metal by about 10 meV per Pd atom) and α-Ga.", "Our list of phases has no other structure of this formula, so none was compared."], "values": {"formation_energy_eV_per_atom": -0.681, "energy_above_hull_meV_per_atom": 62, "cohesive_energy_eV_per_atom": 3.84, "band_gap_eV": 0.0, "states_at_fermi_level_per_eV_per_atom": 0.42, "unenhanced_sommerfeld_coefficient_mJ_per_K2_per_mol_of_atoms": 0.99, "density_g_per_cm3": 6.96, "volume_Å3_per_atom": 18.53, "magnetic_order": "none", "dimensions_of_bonding": 3, "is_polar": false, "nearest_neighbours_Å": {"Pd–Ga": 2.54, "Ca–Pd": 3.09}, "neighbours": {"Ca": "6 Pd (4 at 3.09 and 2 at 3.14 Å) and 10 Ga (4 at 3.26, 4 at 3.48 and 2 at 3.49 Å)", "Pd": "5 Ga (2 at 2.54, 1 at 2.57 and 2 at 2.61 Å), 1 Pd at 3.01 Å and 3 Ca (2 at 3.09 and 1 at 3.14 Å)", "Ga1": "4 Pd at 2.57 Å, 4 Ga at 2.68 Å and 4 Ca at 3.49 Å [distorted icosahedron]", "Ga2": "4 Pd at 2.61 Å, 4 Ga (2 at 2.68 and 2 at 2.70 Å) and 4 Ca at 3.48 Å [distorted icosahedron]", "Ga3": "4 Pd at 2.54 Å, 2 Ga at 2.70 Å and 4 Ca at 3.26 Å"}, "lowest_mixture_of_other_formulas": [{"formula": "CaPd3Ga2", "space_group": "Imma", "share_of_atoms": 0.545, "formation_energy_eV_per_atom": -0.818, "structure_is_from": "our own calculations"}, {"formula": "CaPdGa3", "space_group": "Cmcm", "share_of_atoms": 0.455, "formation_energy_eV_per_atom": -0.653, "structure_is_by_analogy": true}], "energy_above_that_mixture_meV_per_atom": 62}, "structure": {"cell": {"a": 5.4, "b": 9.273, "c": 16.285}, "sites": [["Ca", "8i", 0, 0, 0.364], ["Pd", "16m", 0, 0.1621, 0.1281], ["Ga", "4a", 0, 0, 0], ["Ga", "8e", 0.25, 0.25, 0], ["Ga", "8f", 0.25, 0.25, 0.25]], "relaxed_in": "r²SCAN", "before_relaxation": {"source": "a calculated one from the Alexandria database", "space_group": "Fmmm", "cell": {"a": 5.48, "b": 9.294, "c": 16.468}, "sites": [["Ca", "8i", 0, 0, 0.3638], ["Pd", "16m", 0, 0.1624, 0.128], ["Ga", "4a", 0, 0, 0], ["Ga", "8e", 0.25, 0.25, 0], ["Ga", "8f", 0.25, 0.25, 0.25]]}}, "notes_on_the_results": {"notes": ["No lower state came from starting with parallel or opposed spins."]}, "run_times": {"relaxation_and_ground_state": ["The learned potential PET-MAD, first guess at the structure, which DFT may not use (11 atoms): 11 s on 4 vCPUs (AMD EPYC).", "r²SCAN single point, 10 runs (11 atoms): from 9 s (189 k-points, light settings) to 28 s (189 k-points, spin-polarised, light settings) on 4 vCPUs (AMD EPYC), summing to 3.1 min.", "r²SCAN single point, 3 runs (spin-polarised, light settings): from 11 s (11 atoms, 189 k-points) to 14 s (22 atoms, 96 k-points) on 16 vCPUs (AMD EPYC), summing to 39 s.", "r²SCAN relaxation, 2 runs (11 atoms): 12 s (192 k-points, 6 steps) and 16 s (448 k-points, 4 steps) on 16 vCPUs (AMD EPYC).", "r²SCAN single point with band energies (11 atoms, 240 k-points, bands at 200 k-points): 13 s on 16 vCPUs (AMD EPYC).", "Together these used 34 vCPU-minutes."]}}